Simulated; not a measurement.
{"formula": "NaBr", "space_group": "Fm-3m", "property": "band gap under pressure", "method": {"name": "r²SCAN+rVV10, from cells of slightly less and more volume with the shape and atoms relaxed, at 0 K", "program": "dft", "known_error": "In our tests of r²SCAN on nine mostly stiff crystals without moments, the gap's dE/d ln V was on average 1.0 eV from the measured one and its dE/dP 7 meV per GPa, though a soft crystal's error per GPa can be many times that."}, "notes": ["The remaining notes are on the crystal's structure and ground state.", "The gap of a halide in r²SCAN+rVV10 is typically 25 to 35% too narrow, by our tests."], "values": {"gap_slope_with_pressure_meV_per_GPa": 144, "gap_slope_with_log_volume_eV": -3.49, "least_direct_gap_slope_with_log_volume_eV": -3.49, "hydrostatic_bulk_modulus_GPa": 24.3}, "measured": ["The measured bulk modulus is 22.6 GPa, at 4.2 K (quoted by Doll and Stoll, arXiv:cond-mat/9801031, 1998).", "Another published value of the bulk modulus is 20.4 GPa, at room temperature, from an average of tabulated values (assessed by Solovyeva and von Lilienfeld, arXiv:1605.08080, 2016).", "Crystals usually soften as they warm, so a modulus that is measured at room temperature tends to lie below the true one at 0 K.", "Measured: bulk modulus 19.9 GPa (NaCl structure, 298 K, adiabatic).", "Measured: bulk modulus 19.9 GPa (rocksalt, 293 K).", "Measured: pressure slope of the gap 138 meV/GPa (NaCl structure, from exciton energy shift).", "Measured: pressure slope of the gap 138 meV/GPa (NaCl structure, from shift of lowest exciton absorption peak, up to 3 kbar, UV absorption under pressure)."], "structure": {"cell": {"a": 5.897}, "sites": [["Na", "4a", 0, 0, 0], ["Br", "4b", 0.5, 0.5, 0.5]], "relaxed_in": "r²SCAN+rVV10", "starting_structure": "a measured one from the Crystallography Open Database"}, "ground_state": {"method": "r²SCAN+rVV10", "program": "dft", "energy_above_hull_meV_per_atom": 0, "band_gap_eV": 4.99, "magnetic_order": "none"}, "notes_on_the_results": {"notes": ["With 2% less and more volume (steps of 0.02 in ln V), and the shape and atoms relaxed, the pressure changes by +0.51 and −0.46 GPa, which is a bulk modulus of 24.3 GPa.", "The r²SCAN+rVV10 gap changes by +71 meV when squeezed and by −69 meV when stretched, so dE/d ln V is −3.49 eV and dE/dP is 143.6 meV per GPa.", "The gap stays direct, so the least direct gap has nearly the same slope."]}, "run_times": {"this_property": ["r²SCAN+rVV10 relaxation in a fixed cell, 3 runs (2 atoms, 9×9×9 k-mesh, 1 step): 4 to 5 s each on 4 vCPUs (AMD EPYC), summing to 13 s.", "r²SCAN+rVV10 single point with band energies, 3 runs (2 atoms, 6×6×6 k-mesh, bands at 32 k-points): 4 s each on 4 vCPUs (AMD EPYC), summing to 12 s.", "Together these used 1.7 vCPU-minutes."]}}